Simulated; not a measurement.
{"series": "Scattering at the faces of Cu (fcc), flat and bare", "what_changes": "the face", "about": "These values are gathered from the members' own records, and the series may have further members that aren't given here. A pair of members is compared in the methods that have both. The methods disagree on it if two put it in opposite orders, each by more than any stated margin, and it's otherwise too close to tell if one is within that margin. Signs are counted likewise. A percentage is null where the mean size is within the margin. Agreement between methods doesn't show that they're right.", "quantities": [{"quantity": "drift_lost", "methods_and_checks": ["Plane-wave PAW DFT in the DFT code gave the probabilities with which the face reflects each Bloch state at the Fermi level of a half-infinite crystal into each other one. Boltzmann's equation then gave what that costs a current along the face, with the crystal's own band velocities and one mean free path for all states. Nothing is fitted. Each face is flat, and was relaxed in r²SCAN in its smallest repeat. All methods share those structures. Faces and their endings were chosen by their geometry, and not by their energies. drift_lost is 0 for a face that keeps every electron's velocity along it, and 1 for a diffuse one, and it passes 1 where electrons are turned back. One minus it is the specularity that gives a thick film the same resistivity under Fuchs' boundary condition on this crystal's own Fermi surface. That isn't the one that the free-electron formula would fit, nor the share that keeps its wavevector. The added resistivity times the thickness is for one such face on a film that is much thicker than the mean free path, and doesn't depend on that path. Both are means over the current's directions in the face, unless one is named. A point defect's cross-section is the rise in drift_lost over the flat bare face's, times the area for each defect. The atoms are frozen. Left out are roughness on scales beyond the cell, any conduction by surface states or by a covering layer itself, collisions while an electron lingers at the face, and a thin film's own quantised bands. This method missed its lab check. The main method differed from 14 measured rises in resistivity of thin single-crystal films, of 6 elemental metals, by a factor of 1.8 on average (all too low), with a guessed roughness or cover and the other face diffuse. In the one magnet it was over fourfold too low. It differed from 12 measured effects of covering or roughening a face by a factor of 2.0 on average, and on differences between one metal's covers did hardly better than predicting none. Nearly all of those measurements are from one laboratory. No compound has a firm check. Earlier calculations of scattering at faces missed too. For adsorbates in eight small cells, a cutoff of 570 eV, a thicker slab and a denser self-consistent mesh each moved drift_lost by at most 1.5%, four times the summed k-points by at most 3% (but one bare face's by 7%), and a deeper and finer relaxation by at most 6%. Cells 1.5 times as wide moved it by at most 3% for four rough faces and by +13% for an oxidised one, and raised four lone adsorbates' cross-sections by 0 to 23%. A smearing of 0.2 eV can itself change a face's reflections. Quantum wave packets, in tight-binding models fitted to DFT, were run on wide unrelaxed films 4 to 10 nm thick, with a lifetime of 15 fs. Their rise over the bulk's resistivity was the following multiple of this model's for the same finite film: 1.07 to 1.4 for rough Cu(111) and Cu(100), 1.4 to 1.6 for rough Rh(111), 1.6 to 2.4 for rough Mo(100), 0.8 to 0.9 for flat Cu(111), 1.2 to 1.3 for flat Rh(111), and 1.6 to 1.9 for flat Mo(100). On flat Cu(100) they gave a rise of 2 to 4%, where this model gives under 0.5%."], "members": [{"member": "Cu(111)", "r²SCAN": 0.197, "PBEsol": 0.199, "LAK": 0.202}, {"member": "Cu(100)", "r²SCAN": 0.005, "PBEsol": 0.005, "LAK": 0.005}, {"member": "Cu(110)", "r²SCAN": 0.109, "PBEsol": 0.111, "LAK": 0.11}, {"member": "Cu(311)", "r²SCAN": 0.472, "PBEsol": 0.471, "LAK": 0.492}, {"member": "Cu(331)", "r²SCAN": 0.337, "PBEsol": 0.339, "LAK": 0.34}, {"member": "Cu(210)", "r²SCAN": 0.498, "PBEsol": 0.502, "LAK": 0.514}, {"member": "Cu(211)", "r²SCAN": 0.386, "PBEsol": 0.384, "LAK": 0.396}, {"member": "Cu(511)", "r²SCAN": 0.502, "PBEsol": 0.501, "LAK": 0.512}, {"member": "Cu(221)", "r²SCAN": 0.322, "PBEsol": 0.326, "LAK": 0.327}, {"member": "Cu(310)", "r²SCAN": 0.488, "PBEsol": 0.489, "LAK": 0.499}, {"member": "Cu(322)", "r²SCAN": 0.364, "PBEsol": 0.362, "LAK": 0.371}, {"member": "Cu(332)", "r²SCAN": 0.319, "PBEsol": 0.321, "LAK": 0.326}], "agreement": {"margin": 0.02, "all methods": {"on_each_member's_sign": {"agree": 11, "disagree": 0, "too_close_to_tell": 1}, "on_each_pair's_order": {"agree": 58, "disagree": 0, "too_close_to_tell": 8}}, "PBEsol against r²SCAN": {"on_each_member's_sign": {"agree": 11, "disagree": 0, "too_close_to_tell": 1}, "on_each_pair's_order": {"agree": 59, "disagree": 0, "too_close_to_tell": 7}, "mean_difference": 0.000917, "mean_absolute_difference_as_percent_of_the_mean_size": 0.6, "mean_absolute_difference_in_changes_between_members_as_percent_of_their_mean_size": 1.4}, "LAK against r²SCAN": {"on_each_member's_sign": {"agree": 11, "disagree": 0, "too_close_to_tell": 1}, "on_each_pair's_order": {"agree": 58, "disagree": 0, "too_close_to_tell": 8}, "mean_difference": 0.00792, "mean_absolute_difference_as_percent_of_the_mean_size": 2.4, "mean_absolute_difference_in_changes_between_members_as_percent_of_their_mean_size": 3.8}}}, {"quantity": "one face's added resistivity times the film's thickness, in µΩ cm nm", "methods_and_checks": ["Plane-wave PAW DFT in the DFT code gave the probabilities with which the face reflects each Bloch state at the Fermi level of a half-infinite crystal into each other one. Boltzmann's equation then gave what that costs a current along the face, with the crystal's own band velocities and one mean free path for all states. Nothing is fitted. Each face is flat, and was relaxed in r²SCAN in its smallest repeat. All methods share those structures. Faces and their endings were chosen by their geometry, and not by their energies. drift_lost is 0 for a face that keeps every electron's velocity along it, and 1 for a diffuse one, and it passes 1 where electrons are turned back. One minus it is the specularity that gives a thick film the same resistivity under Fuchs' boundary condition on this crystal's own Fermi surface. That isn't the one that the free-electron formula would fit, nor the share that keeps its wavevector. The added resistivity times the thickness is for one such face on a film that is much thicker than the mean free path, and doesn't depend on that path. Both are means over the current's directions in the face, unless one is named. A point defect's cross-section is the rise in drift_lost over the flat bare face's, times the area for each defect. The atoms are frozen. Left out are roughness on scales beyond the cell, any conduction by surface states or by a covering layer itself, collisions while an electron lingers at the face, and a thin film's own quantised bands. This method missed its lab check. The main method differed from 14 measured rises in resistivity of thin single-crystal films, of 6 elemental metals, by a factor of 1.8 on average (all too low), with a guessed roughness or cover and the other face diffuse. In the one magnet it was over fourfold too low. It differed from 12 measured effects of covering or roughening a face by a factor of 2.0 on average, and on differences between one metal's covers did hardly better than predicting none. Nearly all of those measurements are from one laboratory. No compound has a firm check. Earlier calculations of scattering at faces missed too. For adsorbates in eight small cells, a cutoff of 570 eV, a thicker slab and a denser self-consistent mesh each moved drift_lost by at most 1.5%, four times the summed k-points by at most 3% (but one bare face's by 7%), and a deeper and finer relaxation by at most 6%. Cells 1.5 times as wide moved it by at most 3% for four rough faces and by +13% for an oxidised one, and raised four lone adsorbates' cross-sections by 0 to 23%. A smearing of 0.2 eV can itself change a face's reflections. Quantum wave packets, in tight-binding models fitted to DFT, were run on wide unrelaxed films 4 to 10 nm thick, with a lifetime of 15 fs. Their rise over the bulk's resistivity was the following multiple of this model's for the same finite film: 1.07 to 1.4 for rough Cu(111) and Cu(100), 1.4 to 1.6 for rough Rh(111), 1.6 to 2.4 for rough Mo(100), 0.8 to 0.9 for flat Cu(111), 1.2 to 1.3 for flat Rh(111), and 1.6 to 1.9 for flat Mo(100). On flat Cu(100) they gave a rise of 2 to 4%, where this model gives under 0.5%."], "members": [{"member": "Cu(111)", "r²SCAN": 2.3, "PBEsol": 2.3, "LAK": 2.38}, {"member": "Cu(100)", "r²SCAN": 0.06, "PBEsol": 0.06, "LAK": 0.06}, {"member": "Cu(110)", "r²SCAN": 1.43, "PBEsol": 1.46, "LAK": 1.45}, {"member": "Cu(311)", "r²SCAN": 5.73, "PBEsol": 5.71, "LAK": 5.98}, {"member": "Cu(331)", "r²SCAN": 4.29, "PBEsol": 4.29, "LAK": 4.34}, {"member": "Cu(210)", "r²SCAN": 6.32, "PBEsol": 6.38, "LAK": 6.54}, {"member": "Cu(211)", "r²SCAN": 4.62, "PBEsol": 4.58, "LAK": 4.75}, {"member": "Cu(511)", "r²SCAN": 6.02, "PBEsol": 6.03, "LAK": 6.14}, {"member": "Cu(221)", "r²SCAN": 3.95, "PBEsol": 3.98, "LAK": 4.03}, {"member": "Cu(310)", "r²SCAN": 6.03, "PBEsol": 6.05, "LAK": 6.16}, {"member": "Cu(322)", "r²SCAN": 4.26, "PBEsol": 4.22, "LAK": 4.37}, {"member": "Cu(332)", "r²SCAN": 3.78, "PBEsol": 3.78, "LAK": 3.88}], "agreement": {"margin": 0.3, "all methods": {"on_each_member's_sign": {"agree": 11, "disagree": 0, "too_close_to_tell": 1}, "on_each_pair's_order": {"agree": 57, "disagree": 0, "too_close_to_tell": 9}}, "PBEsol against r²SCAN": {"on_each_member's_sign": {"agree": 11, "disagree": 0, "too_close_to_tell": 1}, "on_each_pair's_order": {"agree": 57, "disagree": 0, "too_close_to_tell": 9}, "mean_difference": 0.00417, "mean_absolute_difference_as_percent_of_the_mean_size": 0.5, "mean_absolute_difference_in_changes_between_members_as_percent_of_their_mean_size": 1.5}, "LAK against r²SCAN": {"on_each_member's_sign": {"agree": 11, "disagree": 0, "too_close_to_tell": 1}, "on_each_pair's_order": {"agree": 59, "disagree": 0, "too_close_to_tell": 7}, "mean_difference": 0.107, "mean_absolute_difference_as_percent_of_the_mean_size": 2.6, "mean_absolute_difference_in_changes_between_members_as_percent_of_their_mean_size": 3.7}}}]}